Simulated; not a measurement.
{"formula": "La2IrAu3Ge4", "space_group": "P4mm", "property": "phonon-limited electrical resistivity", "method": {"name": "Harmonic phonons and their coupling to the electrons by linear response in PBEsol, with spin–orbit coupling, and then the Boltzmann equation, whose result our own script scales to the converged plasma energy", "program": "dft", "known_error": "In our tests on 16 heavy metals it gave 0.6 to 1.3 times the measured resistivities, and typically 0.85 times."}, "notes": ["The mesh of phonons stands for a supercell 13 Å wide. The electrons' smearing of 0.4 eV, with which the phonons were calculated, can hide a weak charge-density wave. For the sums over the Fermi surface, the phonons and their coupling were interpolated onto a much denser mesh.", "The resistivity that is given without an axis is the inverse of the conductivity's mean over directions, the mean free path is a mean too, and the plasma energy a root mean square.", "In our tests on 19 superconductors, which were without spin–orbit coupling, λ in PBEsol missed the value inferred from experiment by a factor of 1.4 on average.", "It's in PBEsol since we don't run r²SCAN's linear response with spin–orbit coupling."], "caution": "Some of these results are doubtful; see the notes after them.", "structure": {"cell": {"a": 4.461, "c": 10.261}, "sites": [["La", "1a", 0, 0, 0], ["La", "1b", 0.5, 0.5, 0.4898], ["Ir", "1a", 0, 0, 0.3552], ["Au", "1b", 0.5, 0.5, 0.117], ["Au", "2c", 0.5, 0, 0.7392], ["Ge", "1a", 0, 0, 0.5909], ["Ge", "1b", 0.5, 0.5, 0.8729], ["Ge", "2c", 0.5, 0, 0.2501]], "relaxed_in": "r²SCAN", "starting_structure": "a guess, made by putting other elements into another crystal's structure, and relaxing or resizing it with learned potentials"}, "values": {"resistivity_300K_microohm_cm": 31, "resistivity_by_axis_300K_microohm_cm": {"a": 26, "c": 54}, "resistivity_rise_300K_percent_per_K": 0.35, "resistivity_77K_microohm_cm": 6.3, "resistivity_of_8nm_wire_along_best_of_three_axes_300K_microohm_cm": 40, "current_weighted_mean_free_path_300K_nm": 6.4, "drude_lifetime_300K_fs": 9.3, "electronic_thermal_conductivity_by_wiedemann_franz_300K_W_per_m_K": 24, "plasma_energy_eV": 4.1, "plasma_energy_by_axis_eV": {"a": 4.6, "c": 3.1}, "root_mean_square_fermi_speed_1e6_m_per_s": 0.62, "states_of_both_spins_at_fermi_level_per_eV_per_atom": 0.34, "electron_phonon_coupling_lambda": 0.44, "transport_electron_phonon_coupling": 0.44, "phonon_energy_below_which_half_of_the_transport_coupling_lies_meV": 8.7, "phonon_energy_below_which_half_of_the_resistivity_at_77K_lies_meV": 7.2}, "ground_state": {"method": "r²SCAN", "program": "dft", "energy_above_hull_meV_per_atom": 0, "magnetic_order": "none"}, "notes_on_the_results": {"notes": ["The values aren't for the structure given, but for the one to which it relaxes again in PBEsol without spin–orbit coupling, where its volume is 2.5% smaller.", "In μΩ cm, the resistivity is 1207 times the transport coupling, λ_tr, over the square of the plasma energy in eV, times 0.98 for how fully 300 K excites the phonons, and times 1.01 for the rest: the current favours the states that scatter least, and the bands change within kT of the Fermi level. The rise with temperature and the value at 77 K are by Ziman's formula, which at 77 K lay 10 to 80% above the full Boltzmann equation in our tests.", "The wire is a square one along a, the best of three directions at right angles, whose walls scatter every electron diffusely. Wires in other directions may differ: in our two tests on cubic metals, they gave up to 7% more in NiAl, and about twice as much in ReO₃.", "The mean free path isn't scaled to the converged plasma energy, and its convergence with the mesh for the Fermi surface wasn't checked. With an eighth of the points on the mesh for the Fermi surface, the resistivity comes out within 1%, and the wire's differs by 1%. The full mesh's density of states is within 3% of the converged one. The phonons' own mesh wasn't refined. At q = (0, 0, 0.5), q = (0.5, 0, 0.5) and q = (0.5, 0.5, 0.5) in the reciprocal axes of the cell that is given, where a distortion would double the primitive cell, the phonons are merely interpolated, so an instability there could be missed."]}, "run_times": {"this_property": ["PBEsol single point, 2 runs (10 atoms): 7 s (75 k-points) and 31 s (432 k-points) on 4 vCPUs (Intel Xeon).", "PBEsol relaxation (10 atoms, 196 k-points, 5 steps): 35 s on 4 vCPUs (Intel Xeon).", "PBEsol+SOC DFPT electron–phonon coupling with its ground state, Boltzmann resistivity and Eliashberg equations (10 atoms, 216 k-points, 8-point q-mesh, 4,096-point fine k- and q-mesh): 2.4 h on 60 vCPUs (Intel Xeon).", "Together these used 144 vCPU-hours."]}}